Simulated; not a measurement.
{"property": "core-level binding energies and their shifts (XPS)", "surface": "bare AlN(10-10)", "species": "Ta(NMe2)5 (pentakis(dimethylamido)tantalum), after a reaction on the surface. It is split into C8H24N4Ta (bonded to the surface's Al and N) and C2H6N (bonded to the surface's Al). Within the adsorbate 1 Ta–N bond opened.", "structure_from": "r²SCAN+rVV10 in our DFT code relaxed it, after a search with a learned potential. That search was for the whole adsorbate and met this product on the way, so other products may lie lower, and the barrier to it wasn't calculated. In that functional it lies at -5.15 eV from the clean slab and the free adsorbate.", "series": ["Core levels of the products of the adsorption of compounds of Ta on bare AlN(10-10), changing the ligands", "Core levels of the products of the adsorption of Ta(NMe2)5 on the bare nonpolar faces of hexagonal semiconductors, changing the compound"], "slab": "The slab was cut from the bulk crystal, with 4 bilayers and a bare, relaxed back. The lowest 2 are held. Its pattern was then repeated in a wider cell. Here its cell has 88 Al, 93 N, Ta, 10 C and 30 H in all, on 1.70 nm², which makes 0.59 of the added species per nm².", "definition": "A binding energy is the energy that takes one electron out of that atom's core shell, with the other electrons relaxed and the nuclei held, as in the main line of an X-ray photoelectron spectrum (XPS). It counts from the clean face's vacuum level, with the substrate's own lines held where they are on the clean face, as spectra are aligned in practice. A measured spectrum counts from the sample's Fermi level, and so lies several eV lower, so it's the distances between the lines here, the substrate's included, that compare with one. A shift is this line less the other, so that a positive one is a higher binding energy. Its initial-state part is the change in the depth of the shell's Kohn–Sham level without a hole, and its final-state part is the rest, which is negative where the hole is better screened. Satellites, multiplets and vibrations are left out.", "method": "Plane-wave PAW DFT in VASP 6.6.1, in r²SCAN, HSE06 and PBEsol, all on that one structure, with a cutoff of 450 eV, real-space projectors, Gaussian smearing of 0.05 eV, the Γ point, and the Coulomb kernel cut off across the vacuum. The PAW files are Al_GW, N_GW, Ta_pv, C and H. Each energy is the difference of two self-consistent total energies, with and without the hole (ΔSCF). The hole is spherical and has no spin, and the rest of the core is frozen. The runs have no spin. The electron leaves the slab. Our own classical correction turns the thin slab, with a hole in every cell, into a thick solid with one hole. It treats the hole as a charge in a layered dielectric (after Komsa and Pasquarello, Phys. Rev. Lett. 110, 095505, 2013), whose permittivity is the slab's own answer to a field in r²SCAN. With a hole the bands' fillings are held, with few or no empty bands, so VASP's warnings of too few bands and of their order are expected. The energy is minimised until a step gains under 3 meV, or for at most 16 steps (twice, if those still gain over 30), in PBEsol from the ground state's orbitals, and then in each other functional from the last one's. That aims at the state which grows out of the ground state, though where the hole pulls an empty level down, electrons can drift into it. Charges are Bader's, from critic2, and count the hole's own. They're only a rough guide to a shift, since a hole makes its atom's basin swell, and the border between two atoms of one element moves easily. So a species' gain of Bader electrons overstates what the hole draws from the slab, most of all where its atom is bonded to the surface. A bond here is a distance within about 0.4 Å of the sum of two covalent radii.", "scale": "The calculation gives only differences, so each functional is made to match one measured line of each element, which no shift depends on: Ta 4f7/2 at 21.6 eV from the Fermi level in tantalum (as given by the X-Ray Data Booklet), with HSE06 made to match r²SCAN on TaCl5 gas instead; N 1s at 405.52 eV in NH3 gas (as given by Jana and Herbert, 2023); C 1s at 290.84 eV in CH4 gas (as given by Wang and Chong, 2025); Al 2p3/2 at 72.7 eV from the Fermi level in aluminium (as given by Preobrajenski et al., 2021), with HSE06 made to match r²SCAN on AlCl3 gas instead. ", "known_errors": "Our lab check was on OH, water and small molecules on oxides, half of them on TiO₂. r²SCAN missed 14 measured shifts between two lines of one element in one sample by 0.30 eV on average, or 11% of their mean size (HSE06 by 0.31 eV and PBEsol by 0.29 eV), and by 1.1 at most, and had the right sign in 14 of the 14 of 0.2 eV or more. It missed 4 distances between lines of unlike elements by 0.34 eV on average, or 0.16% (HSE06 by 0.26 eV and PBEsol by 0.53 eV), and by 0.5 at most. That met our own marks. It had no case like this one, with such a species on this sort of substrate, so these values' errors may be larger. A transition metal's own line in a compound is less sure: r²SCAN missed 6 measured shifts of Ti, Cr, Fe and Co between gases by 0.45 eV on average, or 18% (HSE06 by 0.30 eV). The scale of Ta and Al is set in a metallic crystal, and carries over to other materials less well. On such scales r²SCAN's binding energies of gases were off from measurements by -0.1 to +0.1 eV for Sn, -1.2 to -0.3 eV for Ti, -1.1 to -0.3 eV for Cr, +0.3 to +0.4 eV for Fe and +0.2 to +0.9 eV for Co (at most 0.3%), and no other element was tested. A distance between such a line and another element's has that error too, and shifts between like compounds should be surer. On the molecules by which we chose the PAW files, r²SCAN's shifts differed on average from those of all-electron PySCF, whose whole core relaxes, by 0.19 eV for Ta (6%; 3 molecules; 0.07 eV in the final-state part alone), 0.04 eV for N (1%; 8 molecules; 0.02 eV in the final-state part alone), 0.05 eV for C (1%; 10 molecules; 0.03 eV in the final-state part alone) and 0.15 eV for Al (6%; 6 molecules; 0.09 eV in the final-state part alone). In tests on a few insulators and semiconductors, a line moved by 0.03 eV on average and 0.16 at most with the holes twice as far apart, at the same coverage (21 holes, in PBEsol); by 0.03 eV on average and 0.10 at most with a thicker slab (9 holes, in PBEsol); by 0.01 eV on average and 0.08 at most with a finer k-mesh (15 holes, in PBEsol); by 0.03 eV on average and 0.13 at most with a cutoff of 600 eV and exact projectors (9 holes, in r²SCAN). Between our thin slabs of one compound, the distance of the substrate's own lines from each other varies by up to about 0.4 eV (0.7 in SrTiO₃). No shift of a surface species from a free molecule was checked against measurements, and such a one also has the error of the face's vacuum level. The lines are for this coverage, and include the field of the species in the other cells. In three PBEsol tests outside metals, a quarter of the coverage moved a line by 0.14 to 0.37 eV, or 14 to 27% of the species' change to the vacuum level. A line also depends on its structure: bonds 0.02 Å shorter moved one molecule's Hf 4f by 0.22 eV.", "substrate": {"about": "Its own lines are of a hole on one atom near the clean slab's middle, which is only 4 Å under its outermost atoms, moved by their initial-state shifts to the mean of that element's atoms there.", "binding_energy_eV": {"Al 2p3/2": {"r²SCAN": 77.53, "HSE06": 77.4, "PBEsol": 77.48}, "N 1s": {"r²SCAN": 401.11, "HSE06": 401.12, "PBEsol": 401.35}}, "electronic_permittivity_in_the_slab's_middle_in_r²SCAN": 4.3, "change_of_the_vacuum_level_from_the_clean_face's_in_r²SCAN_eV": -1.61}, "lines": [{"line": "Ta 4f7/2", "atom": "Ta1", "which_is": "Ta in C8H24N4Ta, bonded to 4 N, and to N of the surface", "atoms_like_it_with_itself": 1, "bond_lengths_ang": {"N": [1.96, 1.96, 2.26, 2.29], "surface N": [1.97]}, "height_over_the_clean_face's_outermost_heavy_atom_ang": 2.1, "rerun": "So r²SCAN and HSE06 were run again from r²SCAN's own ground state, which stops sooner, with less of that transfer, and those are the values here. Where a transfer is real, the first value may be the better one. PBEsol's correction for the images takes the new dipole too. At first r²SCAN gave 30.80 eV.", "doubt": "Its energy was slow to settle, probably as electrons drifted into a level that the hole pulls down. So every functional's value may include some or all of that transfer, and a measured line may be split, or lie higher. ", "binding_energy_eV": {"r²SCAN": 31.02, "HSE06": 31.04, "PBEsol": 30.48}, "shifts": [{"from": "free Ta(NMe2)5's Ta bonded to 5 N", "eV": {"r²SCAN": 1.64, "HSE06": 1.7, "PBEsol": 1.58}, "initial-state_part_in_r²SCAN_eV": 2.75, "final-state_part_in_r²SCAN_eV": -1.11}], "in_r²SCAN": {"bader_charge_without_and_with_the_hole_e": [2.53, 2.2], "species'_gain_of_bader_electrons_with_the_hole": 0.57, "correction_for_the_hole's_images_already_included_eV": 2.25}}, {"line": "N 1s", "atom": "N2", "which_is": "N in C2H6N, bonded to 2 C, and to 2 Al of the surface", "atoms_like_it_with_itself": 1, "bond_lengths_ang": {"C": [1.47, 1.47], "surface Al": [2.04, 2.2]}, "height_over_the_clean_face's_outermost_heavy_atom_ang": 1.6, "binding_energy_eV": {"r²SCAN": 403.05, "HSE06": 403.06, "PBEsol": 403.24}, "shifts": [{"from": "the substrate's own line", "eV": {"r²SCAN": 1.94, "HSE06": 1.94, "PBEsol": 1.89}, "initial-state_part_in_r²SCAN_eV": 1.56, "final-state_part_in_r²SCAN_eV": 0.38}, {"from": "free Ta(NMe2)5's N bonded to 2 C and Ta (the mean of 5 such atoms, at 402.88 eV in r²SCAN, which lie from 402.74 to 403.32)", "eV": {"r²SCAN": 0.17, "HSE06": 0.12, "PBEsol": 0.19}, "initial-state_part_in_r²SCAN_eV": 1.05, "final-state_part_in_r²SCAN_eV": -0.88}], "in_r²SCAN": {"bader_charge_without_and_with_the_hole_e": [-1.49, -1.31], "species'_gain_of_bader_electrons_with_the_hole": 0.19, "correction_for_the_hole's_images_already_included_eV": 2.23}}, {"line": "C 1s", "atom": "C3", "which_is": "C in C8H24N4Ta, bonded to 3 H and N", "atoms_like_it_with_itself": 6, "bond_lengths_ang": {"H": [1.09, 1.09, 1.1], "N": [1.48]}, "height_over_the_clean_face's_outermost_heavy_atom_ang": 2.6, "binding_energy_eV": {"r²SCAN": 291.21, "HSE06": 291.23, "PBEsol": 291.12}, "shifts": [{"from": "free Ta(NMe2)5's C bonded to 3 H and N", "eV": {"r²SCAN": 0.54, "HSE06": 0.54, "PBEsol": 0.47}, "initial-state_part_in_r²SCAN_eV": 1.64, "final-state_part_in_r²SCAN_eV": -1.1}], "in_r²SCAN": {"bader_charge_without_and_with_the_hole_e": [0.29, -0.81], "species'_gain_of_bader_electrons_with_the_hole": 0.16, "range_of_the_like_atoms'_initial-state_shifts_from_this_one_eV": [-0.13, 0.22], "correction_for_the_hole's_images_already_included_eV": 2.32}}, {"line": "C 1s", "atom": "C4", "which_is": "C in C8H24N4Ta, bonded to 3 H and N", "atoms_like_it_with_itself": 2, "bond_lengths_ang": {"H": [1.09, 1.1, 1.1], "N": [1.46]}, "height_over_the_clean_face's_outermost_heavy_atom_ang": 4.9, "binding_energy_eV": {"r²SCAN": 292.12, "HSE06": 292.17, "PBEsol": 292.05}, "shifts": [{"from": "free Ta(NMe2)5's C bonded to 3 H and N", "eV": {"r²SCAN": 1.45, "HSE06": 1.48, "PBEsol": 1.4}, "initial-state_part_in_r²SCAN_eV": 2.36, "final-state_part_in_r²SCAN_eV": -0.91}], "in_r²SCAN": {"bader_charge_without_and_with_the_hole_e": [0.34, -0.77], "species'_gain_of_bader_electrons_with_the_hole": 0.25, "range_of_the_like_atoms'_initial-state_shifts_from_this_one_eV": [0.0, 0.09], "correction_for_the_hole's_images_already_included_eV": 2.55}}, {"line": "N 1s", "atom": "N5", "which_is": "N in C8H24N4Ta, bonded to 2 C and Ta, and to Al of the surface", "atoms_like_it_with_itself": 2, "bond_lengths_ang": {"C": [1.48, 1.49], "Ta": [2.26], "surface Al": [2.0]}, "height_over_the_clean_face's_outermost_heavy_atom_ang": 1.9, "binding_energy_eV": {"r²SCAN": 404.18, "HSE06": 404.25, "PBEsol": 404.29}, "shifts": [{"from": "the substrate's own line", "eV": {"r²SCAN": 3.07, "HSE06": 3.13, "PBEsol": 2.93}, "initial-state_part_in_r²SCAN_eV": 2.67, "final-state_part_in_r²SCAN_eV": 0.4}, {"from": "free Ta(NMe2)5's N bonded to 2 C and Ta (the mean of 5 such atoms, at 402.88 eV in r²SCAN, which lie from 402.74 to 403.32)", "eV": {"r²SCAN": 1.3, "HSE06": 1.31, "PBEsol": 1.23}, "initial-state_part_in_r²SCAN_eV": 2.16, "final-state_part_in_r²SCAN_eV": -0.86}], "in_r²SCAN": {"bader_charge_without_and_with_the_hole_e": [-1.38, -1.27], "species'_gain_of_bader_electrons_with_the_hole": 0.2, "range_of_the_like_atoms'_initial-state_shifts_from_this_one_eV": [0.0, 0.11], "correction_for_the_hole's_images_already_included_eV": 2.28}}, {"line": "N 1s", "atom": "N6", "which_is": "N in C8H24N4Ta, bonded to 2 C and Ta", "atoms_like_it_with_itself": 2, "bond_lengths_ang": {"C": [1.45, 1.46], "Ta": [1.96]}, "height_over_the_clean_face's_outermost_heavy_atom_ang": 3.5, "binding_energy_eV": {"r²SCAN": 404.4, "HSE06": 404.48, "PBEsol": 404.52}, "shifts": [{"from": "the substrate's own line", "eV": {"r²SCAN": 3.29, "HSE06": 3.36, "PBEsol": 3.17}, "initial-state_part_in_r²SCAN_eV": 3.17, "final-state_part_in_r²SCAN_eV": 0.12}, {"from": "free Ta(NMe2)5's N bonded to 2 C and Ta (the mean of 5 such atoms, at 402.88 eV in r²SCAN, which lie from 402.74 to 403.32)", "eV": {"r²SCAN": 1.52, "HSE06": 1.54, "PBEsol": 1.47}, "initial-state_part_in_r²SCAN_eV": 2.65, "final-state_part_in_r²SCAN_eV": -1.13}], "in_r²SCAN": {"bader_charge_without_and_with_the_hole_e": [-1.25, -1.19], "species'_gain_of_bader_electrons_with_the_hole": 0.31, "range_of_the_like_atoms'_initial-state_shifts_from_this_one_eV": [0.0, 0.09], "correction_for_the_hole's_images_already_included_eV": 2.37}}, {"line": "C 1s", "atom": "C7", "which_is": "C in C2H6N, bonded to 3 H and N", "atoms_like_it_with_itself": 2, "bond_lengths_ang": {"H": [1.09, 1.1, 1.1], "N": [1.47]}, "height_over_the_clean_face's_outermost_heavy_atom_ang": 2.4, "binding_energy_eV": {"r²SCAN": 290.11, "HSE06": 290.1, "PBEsol": 290.11}, "shifts": [{"from": "free Ta(NMe2)5's C bonded to 3 H and N", "eV": {"r²SCAN": -0.56, "HSE06": -0.59, "PBEsol": -0.54}, "initial-state_part_in_r²SCAN_eV": 0.45, "final-state_part_in_r²SCAN_eV": -1.01}], "in_r²SCAN": {"bader_charge_without_and_with_the_hole_e": [0.31, -0.77], "species'_gain_of_bader_electrons_with_the_hole": 0.16, "range_of_the_like_atoms'_initial-state_shifts_from_this_one_eV": [0.0, 0.07], "correction_for_the_hole's_images_already_included_eV": 2.29}}, {"line": "Al 2p3/2", "atom": "Al8", "which_is": "surface Al bonded to 3 N, and to N of the species", "atoms_like_it_with_itself": 3, "bond_lengths_ang": {"N": [1.8, 1.89, 1.89], "species N": [2.0]}, "height_over_the_clean_face's_outermost_heavy_atom_ang": 0.0, "binding_energy_eV": {"r²SCAN": 77.69, "HSE06": 77.59, "PBEsol": 77.61}, "shifts": [{"from": "the substrate's own line", "eV": {"r²SCAN": 0.16, "HSE06": 0.19, "PBEsol": 0.13}, "initial-state_part_in_r²SCAN_eV": 0.11, "final-state_part_in_r²SCAN_eV": 0.05}], "in_r²SCAN": {"bader_charge_without_and_with_the_hole_e": [2.4, 2.68], "range_of_the_like_atoms'_initial-state_shifts_from_this_one_eV": [-0.11, 0.37], "correction_for_the_hole's_images_already_included_eV": 2.12}}, {"line": "Al 2p3/2", "atom": "Al9", "which_is": "surface Al bonded to 3 N, and to N of the species", "atoms_like_it_with_itself": 1, "bond_lengths_ang": {"N": [1.85, 1.85, 1.97], "species N": [1.95]}, "height_over_the_clean_face's_outermost_heavy_atom_ang": 0.0, "binding_energy_eV": {"r²SCAN": 78.59, "HSE06": 78.51, "PBEsol": 78.46}, "shifts": [{"from": "the substrate's own line", "eV": {"r²SCAN": 1.06, "HSE06": 1.11, "PBEsol": 0.98}, "initial-state_part_in_r²SCAN_eV": 1.05, "final-state_part_in_r²SCAN_eV": 0.01}], "in_r²SCAN": {"bader_charge_without_and_with_the_hole_e": [2.4, 2.65], "correction_for_the_hole's_images_already_included_eV": 2.14}}, {"line": "N 1s", "atom": "N10", "which_is": "surface N bonded to 3 Al, and to Ta of the species", "atoms_like_it_with_itself": 1, "bond_lengths_ang": {"Al": [1.96, 1.97, 1.98], "species Ta": [1.97]}, "height_over_the_clean_face's_outermost_heavy_atom_ang": 0.2, "binding_energy_eV": {"r²SCAN": 402.13, "HSE06": 402.21, "PBEsol": 402.31}, "shifts": [{"from": "the substrate's own line", "eV": {"r²SCAN": 1.02, "HSE06": 1.09, "PBEsol": 0.96}, "initial-state_part_in_r²SCAN_eV": 1.29, "final-state_part_in_r²SCAN_eV": -0.27}], "in_r²SCAN": {"bader_charge_without_and_with_the_hole_e": [-2.06, -1.61], "correction_for_the_hole's_images_already_included_eV": 2.19}}], "agreement_of_the_functionals": {"shifts_whose_sign_they_agree_on": 13, "shifts_whose_sign_they_disagree_on": 0, "their_mean_span": "0.10 eV, or 7% of the shifts' mean size"}, "clean_face's_top_atoms'_binding_energies_in_r²SCAN_eV": ["N bonded to 3 Al, 0.0 Å deep: 400.17", "Al bonded to 3 N, 0.2 Å deep: 78.31", "Al bonded to 4 N, 0.8 Å deep: 77.14", "N bonded to 4 Al, 0.8 Å deep: 401.69"], "structure": {"about": "In Å, with z along the outward normal. The atoms with lines are numbered, and the rest of the species and the slab's nearest atoms follow.", "cell_ang": [[13.624, 0.0, 0.0], [-4.855, 12.462, 0.0], [0.0, 0.0, 25.0]], "atoms": ["Ta1 0.00 0.00 0.00", "N2 5.25 -2.26 -0.46", "C3 3.00 1.18 0.55", "C4 0.47 -1.05 2.79", "N5 -1.37 -1.79 -0.23", "N6 0.93 -0.98 1.41", "C7 6.15 -1.37 0.29", "Al8 -1.88 -2.28 -2.09", "Al9 1.87 1.19 -2.05", "N10 0.41 -0.13 -1.93", "C -2.65 1.65 0.60", "N -1.32 1.14 0.90", "C -0.87 1.70 2.17", "H -2.64 2.73 0.46", "H -3.02 1.23 -0.34", "H -3.33 1.38 1.42", "H 0.17 1.44 2.39", "H -1.50 1.37 3.00", "H -0.92 2.80 2.12", "C 1.39 2.89 0.24", "N 1.73 1.50 -0.13", "H 1.42 3.02 1.32", "H 0.36 3.14 -0.07", "H 2.08 3.61 -0.22", "H 2.86 1.16 1.64", "H 3.75 1.93 0.29", "H 3.38 0.21 0.24", "C 2.11 -1.81 1.23", "H 2.95 -1.40 1.80", "H 2.38 -1.91 0.18", "H 1.92 -2.82 1.61", "H 0.44 -2.10 3.11", "H -0.53 -0.65 2.91", "H 1.15 -0.52 3.47", "C -2.63 -1.69 0.54", "C -0.71 -3.04 0.24", "H -3.25 -0.87 0.18", "H -2.43 -1.53 1.61", "H -3.21 -2.61 0.41", "H -1.31 -3.91 -0.05", "H 0.30 -3.12 -0.17", "H -0.62 -3.04 1.33", "C 4.71 -3.22 0.51", "H 3.86 -3.76 0.09", "H 5.47 -3.98 0.77", "H 4.43 -2.73 1.45", "H 6.98 -1.94 0.74", "H 6.58 -0.60 -0.34", "H 5.61 -0.88 1.12", "N -3.18 -3.51 -2.10", "N 1.24 2.67 -2.96", "N 3.34 0.36 -2.80", "N -2.40 -0.68 -2.95", "N -0.32 -2.92 -2.93", "Al -1.07 0.63 -2.96", "Al 1.13 -1.71 -2.89", "Al 5.90 -3.32 -2.07", "Al 4.02 -1.32 -2.02", "N 2.56 -2.41 -2.05", "N -7.39 1.00 -2.10", "Al -0.34 3.36 -2.36", "N -1.60 2.14 -2.11", "N 4.67 -4.65 -2.13", "N -5.30 -1.25 -2.13", "Al -6.80 -0.54 -2.93", "Al 0.21 -4.57 -2.33", "Al -4.03 -0.07 -2.38", "N 5.46 -1.81 -3.07", "N 1.95 5.53 -2.10", "N 4.07 3.25 -2.08", "Al 2.60 4.01 -2.89", "N -1.06 -5.78 -2.09", "Al -2.56 -5.04 -2.86"]}, "run_times": ["the ground state of a slab in VASP, in PBEsol and then r²SCAN and then HSE06, with its answer to a field (222 atoms): 2,871 s on 16 vCPUs (AMD EPYC).", "a core hole of a slab in VASP, in PBEsol and then r²SCAN and then HSE06, 10 runs (222 atoms): 1,172 to 2,516 s each on 16 vCPUs (AMD EPYC, Intel Xeon).", "a core hole of a slab in VASP, in r²SCAN and then HSE06 (222 atoms): 2,309 s on 16 vCPUs (AMD EPYC)."]}